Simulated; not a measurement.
{"formula": "SrPd2P2", "space_group": "I4/mmm", "property": "vacancy", "of": {"defect": "Sr vacancy", "charge": 0}, "method": {"name": "r²SCAN supercell, relaxed in a fixed cell", "program": "dft", "known_error": "In 25 pure metals the vacancy's energy was 0.3 eV from the measured one on average and up to 1.1 eV off; no alloy or metallic compound was checked, and of magnetic compounds only two oxides, whose O vacancies were 0.3 and 0.9 eV too high."}, "notes": ["It is in a supercell of 50 atoms that repeats every 9.5 Å.", "In the compound the chemical potential of Sr is at most its element's, and wherever it is lower, the vacancy costs less by as much."], "caution": "The crystal's structure or ground state is in some doubt; see the notes after the results.", "structure": {"cell": {"a": 4.25, "c": 9.768}, "sites": [["Sr", "2a", 0, 0, 0], ["Pd", "4d", 0, 0.5, 0.25], ["P", "4e", 0, 0, 0.3862]], "relaxed_in": "r²SCAN", "starting_structure": "a measured one from the Crystallography Open Database"}, "values": {"formation_energy_with_its_atom_put_in_its_element_eV": 3.65, "the_same_with_no_atom_moved_eV": 3.78, "element_as": "fcc Sr (space group Fm-3m, ferromagnetic in r²SCAN, unlike the real metal; the moments lower that metal by about 8 meV per Sr atom)", "change_of_net_moment_muB": 0.0}, "ground_state": {"method": "r²SCAN", "program": "dft", "energy_above_hull_meV_per_atom": 6, "magnetic_order": "none"}, "notes_on_the_results": {"notes": ["Relaxing moves the nearest atoms: 10 P by 0.02 Å inwards on average; 8 Pd by 0.07 Å inwards.", "A learned potential (PET-OMat) gave DFT its first guess, and found no other low minimum by pushing the atoms around this vacancy.", "The remaining notes are on the crystal's structure and ground state.", "Learned potentials relaxed some other structures of this formula and put them higher, and DFT didn't calculate them, so one may still be lower."]}, "run_times": {"this_property": ["The learned potential PET-OMat, relaxations of a supercell with a vacancy (49 atoms, 1 defect position): 29 s on 16 vCPUs (Intel Xeon).", "r²SCAN relaxation in a fixed cell, 2 runs (18 k-points): 22 s (49 atoms, 4 steps) and 31 s (50 atoms, 5 steps) on 16 vCPUs (AMD EPYC).", "r²SCAN single point, 4 runs (49 atoms): from 18 s (18 k-points) to 2.0 min (180 k-points) on 16 vCPUs (AMD EPYC), summing to 3.4 min.", "r²SCAN single point, 2 runs (5 atoms): 11 s (180 k-points) and 48 s (1,800 k-points) on 4 vCPUs (AMD EPYC).", "Together these used 80 vCPU-minutes.", "Its runs, timed or not, include those on the perfect crystal, but not any shared ones behind its element's energy."]}}